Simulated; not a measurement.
{"formula": "Gd2Ge2O7", "space_group": "P1", "property": "electronic permittivity and Born charges", "method": {"name": "HSE06 perturbation theory, with the ions held, on the structure from r²SCAN, in its magnetic order", "program": "dft", "known_error": "In our tests of HSE06 on 15 magnetic insulators, beside four in which it gave no value or didn't finish, the electronic permittivity was typically 6% from the measured one, and no crystal's mean error was much over 10%, except in two compounds of Eu, whose values were 20 and 51% too high."}, "notes": ["The indices and the reflectance, at normal incidence, hold well below the gap and above the vibrations, and the polarisability is by Clausius and Mossotti's relation. A single permittivity is a mean over directions, and the single index and the reflectance follow from the mean electronic permittivity. The principal indices are listed lowest first, and the birefringence is their spread.", "Tensors have x along a and y in the plane of a and b, and a Born tensor is that of the atom at its site's listed position, with a row for each direction of the field. An element's sites are numbered in the structure's order.", "The structure's stability wasn't tested in HSE06.", "The remaining notes are on the crystal's structure and ground state.", "A crystal with this formula and space group has been made, but this one began from another, predicted structure, and needn't have the same arrangement of atoms.", "The gap in r²SCAN is typically 20 to 30% too narrow, by our tests.", "r²SCAN can choose the wrong magnetic order, or give one to a crystal that really has none."], "caution": "Some of these results are doubtful; see the notes after them.", "structure": {"cell": {"a": 6.749, "b": 6.846, "c": 6.899, "alpha": 64.54, "beta": 86.8, "gamma": 87.49}, "sites": [["Gd", "1a", 0, 0, 0], ["Gd", "1a", 0.0619, 0.5107, 0.4908], ["Gd", "1a", 0.3028, 0.9784, 0.4982], ["Gd", "1a", 0.5803, 0.4293, 0.8476], ["Ge", "1a", 0.1137, 0.4714, 0.9784], ["Ge", "1a", 0.4708, 0.8707, 0.0381], ["Ge", "1a", 0.5661, 0.4263, 0.353], ["Ge", "1a", 0.8062, 0.9903, 0.5044], ["O", "1a", 0.0229, 0.6132, 0.1231], ["O", "1a", 0.2539, 0.6055, 0.7328], ["O", "1a", 0.2586, 0.2361, 0.1087], ["O", "1a", 0.2902, 0.9591, 0.8509], ["O", "1a", 0.3412, 0.3245, 0.4805], ["O", "1a", 0.3596, 0.7835, 0.2957], ["O", "1a", 0.5656, 0.6052, 0.0761], ["O", "1a", 0.62, 0.8194, 0.6553], ["O", "1a", 0.6606, 0.054, 0.9663], ["O", "1a", 0.6686, 0.2043, 0.3033], ["O", "1a", 0.7151, 0.4824, 0.5148], ["O", "1a", 0.9253, 0.3816, 0.8667], ["O", "1a", 0.9734, 0.8768, 0.373], ["O", "1a", 0.978, 0.0956, 0.6153]], "relaxed_in": "r²SCAN", "starting_structure": "a calculated one from the Open Quantum Materials Database"}, "values": {"electronic_permittivity": 3.52, "refractive_index": 1.88, "principal_refractive_indices": [1.865, 1.867, 1.898], "birefringence": 0.033, "reflectance_below_the_gap": 0.093, "electronic_polarisability_Å3_per_formula_unit": 15.7, "electronic_permittivity_tensor": [[3.55, -0.06, -0.02], [-0.06, 3.52, 0.01], [-0.02, 0.01, 3.49]], "born_charges_e": [{"site": "Gd1", "mean": 3.96, "tensor": [[4.2, -0.49, 0], [-0.32, 3.83, 0.07], [-0.03, -0.05, 3.86]]}, {"site": "Gd2", "mean": 3.94, "tensor": [[4.16, -0.21, -0.13], [-0.03, 3.78, 0.01], [-0.1, 0.08, 3.87]]}, {"site": "Gd3", "mean": 3.95, "tensor": [[3.58, -0.02, 0.19], [0.05, 4.16, 0.08], [0.11, 0.21, 4.12]]}, {"site": "Gd4", "mean": 4.07, "tensor": [[4.02, -0.32, -0.22], [-0.44, 4.12, 0.05], [-0.14, -0.05, 4.06]]}, {"site": "Ge1", "mean": 3.2, "tensor": [[2.98, 0.11, 0.04], [0.01, 3.36, 0.29], [-0.03, 0.33, 3.25]]}, {"site": "Ge2", "mean": 3.41, "tensor": [[3.41, 0.09, -0.17], [0.02, 3.45, -0.1], [-0.07, -0.31, 3.38]]}, {"site": "Ge3", "mean": 3.44, "tensor": [[3.47, -0.21, 0.14], [-0.2, 3.62, -0.08], [0.27, -0.19, 3.25]]}, {"site": "Ge4", "mean": 3.32, "tensor": [[3.77, -0.03, 0], [-0.16, 3.31, -0.11], [-0.12, 0.19, 2.87]]}, {"site": "O1", "mean": -2.09, "tensor": [[-1.31, 0.18, 0.05], [0.24, -2.63, -0.43], [0.06, -0.4, -2.31]]}, {"site": "O2", "mean": -2.15, "tensor": [[-2.11, -0.11, 0.09], [-0.19, -1.88, 0.4], [0.02, 0.19, -2.45]]}, {"site": "O3", "mean": -1.99, "tensor": [[-1.89, 0.07, -0.16], [0.03, -1.96, 0.3], [-0.21, 0.42, -2.12]]}, {"site": "O4", "mean": -2.1, "tensor": [[-2.45, 0.28, -0.04], [0.24, -1.51, -0.34], [-0.14, -0.33, -2.35]]}, {"site": "O5", "mean": -2.09, "tensor": [[-2.56, 0.19, 0.28], [0.17, -2.31, 0.03], [0.27, 0.09, -1.41]]}, {"site": "O6", "mean": -2.11, "tensor": [[-1.79, 0.17, 0.36], [0.2, -2.22, -0.33], [0.36, -0.29, -2.33]]}, {"site": "O7", "mean": -2.06, "tensor": [[-1.32, 0.38, -0.06], [0.28, -2.6, 0.06], [-0.14, -0.01, -2.26]]}, {"site": "O8", "mean": -2.02, "tensor": [[-2.27, -0.16, 0.16], [-0.18, -1.99, 0.51], [0.29, 0.48, -1.8]]}, {"site": "O9", "mean": -2.13, "tensor": [[-2.76, -0.27, 0.1], [-0.17, -2.2, 0.35], [0.13, 0.37, -1.43]]}, {"site": "O10", "mean": -1.99, "tensor": [[-1.91, 0.57, -0.28], [0.57, -2.3, 0.37], [-0.31, 0.35, -1.78]]}, {"site": "O11", "mean": -2.06, "tensor": [[-2.48, -0.23, -0.1], [-0.15, -1.53, -0.5], [-0.05, -0.39, -2.16]]}, {"site": "O12", "mean": -2.23, "tensor": [[-2.67, -0.21, -0.27], [-0.13, -2.06, -0.05], [-0.14, -0.01, -1.96]]}, {"site": "O13", "mean": -2.21, "tensor": [[-1.91, 0.43, 0.17], [0.43, -2.43, -0.28], [0.2, -0.33, -2.28]]}, {"site": "O14", "mean": -2.07, "tensor": [[-2.16, -0.21, -0.13], [-0.28, -2.03, -0.29], [-0.21, -0.36, -2.02]]}]}, "measured": ["Measured on Gd2Ge2O7 (phase not stated): refractive index 1.922."], "ground_state": {"method": "r²SCAN", "program": "dft", "energy_above_hull_meV_per_atom": 15, "magnetic_order": "ferrimagnetic", "kind_of_order_is_decided_in_this_method": false}, "notes_on_the_results": {"notes": ["Those differ slightly, which adds to the error of any difference between the runs, and can by itself fail a check.", "The field's k-mesh was a little too coarse. So HSE06's response is corrected by half of the change that PBEsol shows from that mesh to a converged one, since HSE06's electronic permittivity changed by about that share in our tests. Uncorrected, the mean electronic permittivity is 3.50.", "The remaining notes are on the crystal's structure and ground state.", "The crystal lies 15 meV per atom above another structure of this formula, one from OQMD in space group P4_12_12.", "The magnetic order is undecided, since the lowest states are too close to rank with confidence. Its opposed Gd moments are equal, as in an antiferromagnet, and it counts as ferrimagnetic only because no symmetry relates their sites."]}, "run_times": {"this_property": ["HSE06 single point (22 atoms, 12 k-points, spin-polarised): 39 s on 16 vCPUs (AMD EPYC).", "HSE06 DFPT permittivity and Born charges with their ground state (22 atoms, 12 k-points, spin-polarised): 32 min on 16 vCPUs (AMD EPYC).", "PBEsol single point (22 atoms, 36 k-points, spin-polarised): 30 s on 4 vCPUs (AMD EPYC).", "PBEsol single point (22 atoms, 150 k-points, spin-polarised): 54 s on 16 vCPUs (Intel Xeon).", "PBEsol single point with band energies, 2 runs (22 atoms, 150 k-points, spin-polarised): 68 s (bands at 53 k-points) and 77 s (bands at 126 k-points) on 16 vCPUs (AMD EPYC).", "PBEsol DFPT permittivity and Born charges with their ground state (22 atoms, 12 k-points, spin-polarised): 81 s on 16 vCPUs (AMD EPYC).", "PBEsol DFPT permittivity and Born charges with their ground state (22 atoms, 4×4×4 k-mesh, further k-points of its own for the field's response, spin-polarised): 2.7 min on 16 vCPUs (AMD EPYC).", "Together these used 11 vCPU-hours."]}}